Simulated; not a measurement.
{"formula": "C7H10OS4Si", "space_group": "P-1", "property": "spin–orbit splittings at the band edges", "method": {"name": "r²SCAN with spin–orbit coupling", "program": "dft", "known_error": "In our tests on 11 semiconductors with no atom heavier than tellurium, r²SCAN's split-off energies were typically 5% under the measured ones (in Carrier and Wei, arXiv:cond-mat/0403409), while its gaps are usually too narrow, and its spin splittings have had only one test against measurement (Sakano et al., arXiv:1205.3005)."}, "notes": ["The bands, and so the gap, were made self-consistent with spin–orbit coupling, with no atom moved.", "The crystal has an inversion, which with time reversal keeps every level twofold, so no band's spins are split.", "Coordinates of k are in the reciprocal axes of the conventional cell.", "The remaining notes are on the crystal's structure and ground state.", "In a crystal of molecules, the gap in r²SCAN+rVV10 was typically 35 to 45% narrower than by G₀W₀ in our tests."], "values": {"r²SCAN_gap_without_the_coupling_eV": 2.97, "r²SCAN_gap_with_the_coupling_eV": 2.97, "valence_top_at": "zone-boundary point k = (0, 0.5, 0)", "conduction_bottom_at": "near k = (−0.33, 0.42, 0.25)", "valence_spin_splitting_meV": 0, "valence_spin_splitting_coefficient_α_eV_Å": 0, "conduction_spin_splitting_meV": 0, "conduction_spin_splitting_coefficient_α_eV_Å": 0}, "structure": {"cell": {"a": 6.021, "b": 8.48, "c": 11.602, "alpha": 68.16, "beta": 84.82, "gamma": 83.82}, "sites": [["H", "2i", 0.0533, 0.4386, 0.432], ["H", "2i", 0.0622, 0.3668, 0.1587], ["H", "2i", 0.0864, 0.0883, 0.3981], ["H", "2i", 0.2596, 0.7569, 0.7488], ["H", "2i", 0.3123, 0.3941, 0.5006], ["H", "2i", 0.2678, 0.7166, 0.6087], ["H", "2i", 0.3353, 0.3227, 0.1059], ["H", "2i", 0.3129, 0.0374, 0.4954], ["H", "2i", 0.2985, 0.5449, 0.7535], ["H", "2i", 0.3462, 0.0061, 0.3519], ["Si", "2i", 0.352, 0.3116, 0.317], ["C", "2i", 0.0732, 0.7268, 0.1285], ["C", "2i", 0.0886, 0.7526, 0.2362], ["C", "2i", 0.2336, 0.4435, 0.411], ["C", "2i", 0.2362, 0.3922, 0.1584], ["C", "2i", 0.2674, 0.0901, 0.3987], ["C", "2i", 0.2892, 0.0737, 0.8565], ["C", "2i", 0.339, 0.6759, 0.6997], ["O", "2i", 0.4616, 0.9829, 0.8735], ["S", "2i", 0.1284, 0.1197, 0.7252], ["S", "2i", 0.1637, 0.1797, 0.9552], ["S", "2i", 0.2702, 0.6142, 0.0613], ["S", "2i", 0.2977, 0.6667, 0.3425]], "relaxed_in": "r²SCAN+rVV10", "starting_structure": "a measured one from the Crystallography Open Database"}, "ground_state": {"method": "r²SCAN+rVV10", "program": "dft", "energy_above_hull_meV_per_atom": 269, "magnetic_order": "none"}, "notes_on_the_results": {"notes": ["Without the coupling, neither edge is a threefold level that lies clear of the other bands, so no split-off energy is given.", "The remaining notes are on the crystal's structure and ground state.", "Its volume ends 6% smaller than in the measured structure from which it began. The calculation leaves out thermal and zero-point expansion."]}, "run_times": {"this_property": ["r²SCAN single point, 2 runs (46 atoms): 4 s (24 k-points) and 29 s (72 k-points) on 16 vCPUs.", "r²SCAN single point with band energies, 2 runs (46 atoms, 24 k-points): 19 s (bands at 59 k-points) and 50 s (bands at 111 k-points) on 16 vCPUs (Intel Xeon).", "r²SCAN+SOC single point with band energies (46 atoms, 24 k-points, with a search for the band edges over many further k-points): 53 s on 16 vCPUs (Intel Xeon).", "Together these used 41 vCPU-minutes."]}}